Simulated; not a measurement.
{"formula": "Mn2FeReO6", "space_group": "P2_1/c", "property": "relaxed structure and formation energy", "method": {"name": "r²SCAN+U (U = 1.7 eV on Mn and 2.5 eV on Fe)", "program": "dft", "known_error": "On oxides and halides with a U in our tests, it missed measured formation enthalpies by 0.03 eV per atom and volumes by 1% on average. Its competing phases and elements may have used any of our builds. Put on one zero, their energies agreed within 0.13 meV per atom in nine of ten, but about one magnetic run in fifty ended in another state."}, "notes": ["A learned potential took the relaxation's first steps, and DFT finished it. No distortion of lower symmetry was looked for, except any that an order of spins or orbitals brings, so the crystal may be unstable against one.", "The values with spin–orbit coupling rest on a further run, with no atom moved and the spins started along c. All the others leave it out.", "The hull is built from a list of measured and predicted phases of these elements, in the same method. Most of those were relaxed by a learned potential and then loosely by DFT, which in a few left the potential's cell as it was.", "The energies of the metals with a U, and of O₂, F₂ and Cl₂, each have a shift that is fitted to measured formation enthalpies.", "A label such as O1 counts that element's sites, in the structure's order.", "The magnetic orders were compared without spin–orbit coupling, which is strong on Re, and can change which is lowest.", "r²SCAN+U can choose the wrong magnetic order, or give one to a crystal that really has none."], "caution": "Some of these results are doubtful; see the notes after them.", "values": {"formation_energy_eV_per_atom": -1.826, "energy_above_hull_meV_per_atom": 58, "band_gap_eV": 0.12, "gap_is_direct": false, "least_direct_gap_eV": 0.26, "density_g_per_cm3": 6.9, "volume_Å3_per_atom": 10.78, "magnetic_order": "antiferromagnetic", "kind_of_order_is_decided_in_this_method": true, "net_moment_μB_per_formula_unit": 0.0, "formation_energy_with_spin_orbit_eV_per_atom": -1.822, "band_gap_with_spin_orbit_eV": 0.1, "dimensions_of_bonding": 3, "is_polar": false, "nearest_neighbours_Å": {"Re–O": 1.91, "Fe–O": 2.02, "Mn–O": 2.1}, "neighbours": {"Mn": "8 O (4 at 2.10 to 2.15 and 4 at 2.51 to 2.83 Å) [1 more O at 3.27 Å]", "Fe": "6 O (2 at 2.02, 2 at 2.12 and 2 at 2.22 Å) [FeO₆ octahedron, angles 83 to 97°]", "Re": "6 O (2 at 1.91, 2 at 1.93 and 2 at 1.94 Å) [ReO₆ octahedron]", "O1": "1 Re at 1.94 Å, 1 Fe at 2.02 Å and 3 Mn (1 at 2.12, 1 at 2.62 and 1 at 2.67 Å)", "O2": "1 Re at 1.91 Å, 3 Mn (1 at 2.10, 1 at 2.51 and 1 at 2.83 Å) and 1 Fe at 2.12 Å", "O3": "1 Re at 1.93 Å, 2 Mn at 2.12 and 2.15 Å and 1 Fe at 2.22 Å"}, "shortest_distances_of_other_pairs_Å": {"Mn–Fe": 3.07, "Mn–Re": 3.11, "Mn–Mn": 3.67, "Fe–Re": 3.73}, "lowest_mixture_of_other_formulas": [{"formula": "Mn3O4", "space_group": "I4_1/amd", "share_of_atoms": 0.35, "formation_energy_eV_per_atom": -2.061}, {"formula": "MnFe2O4", "space_group": "Fd-3m", "share_of_atoms": 0.35, "formation_energy_eV_per_atom": -1.826}, {"formula": "ReO2", "space_group": "Pbcn", "share_of_atoms": 0.3, "formation_energy_eV_per_atom": -1.743, "structure_is_from": "the Materials Project"}], "energy_above_that_mixture_meV_per_atom": 58}, "measured": ["Measured: saturation moment per atom 0.5 μB (magnetisation)."], "structure": {"cell": {"a": 5.214, "b": 5.349, "c": 9.351, "beta": 124.26}, "sites": [["Mn", "4e", 0.2373, 0.0487, 0.7462], ["Fe", "2a", 0, 0, 0], ["Re", "2d", 0.5, 0, 0.5], ["O", "4e", 0.1315, 0.1819, 0.4417], ["O", "4e", 0.2546, 0.7023, 0.4246], ["O", "4e", 0.3936, 0.0712, 0.2705]], "relaxed_in": "r²SCAN+U (U = 1.7 eV on Mn and 2.5 eV on Fe)", "before_relaxation": {"source": "a calculated one from the Materials Project", "space_group": "P2_1/c", "cell": {"a": 5.303, "b": 5.427, "c": 9.483, "beta": 123.95}, "sites": [["Mn", "4e", 0.2312, 0.0494, 0.7412], ["Fe", "2a", 0, 0, 0], ["Re", "2d", 0.5, 0, 0.5], ["O", "4e", 0.1375, 0.1835, 0.4451], ["O", "4e", 0.2534, 0.707, 0.4209], ["O", "4e", 0.3955, 0.0705, 0.2707]]}}, "notes_on_the_results": {"notes": ["Through its 8 O, Mn shares faces with 1 Fe and 1 Re, edges with 4 Mn, 2 Fe and 2 Re, and corners with 6 Mn, 1 Fe and 1 Re. Through its 6 O, Fe shares faces with 2 Mn, edges with 4 Mn, and corners with 2 Mn and 6 Re. Through its 6 O, Re shares faces with 2 Mn, edges with 4 Mn, and corners with 2 Mn and 6 Fe.", "The formation energy is relative to Mn's fitted energy, Fe's fitted energy, hcp Re and O₂'s fitted energy.", "Another structure of this formula, one from the Materials Project in space group Pc, lies 2 meV per atom below the crystal, which counts as a tie, and its volume is about 2% smaller.", "Occupations of the d shells' natural orbitals, out of 1 for each spin, with U = 2.5 eV on Fe and 1.7 eV on Mn: Mn, majority 1.00, 0.99 × 2, 0.98, 0.97 and minority 0.09, 0.08, 0.05, 0.03 × 2; Fe, majority 1.00 × 2, 0.99, 0.98 × 2 and minority 0.90, 0.16, 0.09, 0.05, 0.04.", "The electrons with a U may settle in several states, and this is the lowest that a search found in this cell.", "The band gap is indirect, from the zone-boundary point k = (0, 0.5, 0) to the zone-boundary point k = (0, 0.5, 0.5). The least direct gap lies at a point near k = (0.05, 0.39, −0.37). Here k is in the reciprocal axes of the conventional cell.", "Spin–orbit coupling changes the gap by at most a third, and on average narrows the direct gaps by under a third of the least one, so the bands are taken not to be inverted by it.", "The crystal has moments on Re, which has no U, and in our tests on such compounds so narrow a gap in r²SCAN+U was typically a seventh of HSE06's."]}, "run_times": {"relaxation_and_ground_state": ["r²SCAN+U single point, 4 runs (20 atoms, spin-polarised): from 16 s (24 k-points, light settings) to 31 s (36 k-points) on 4 vCPUs (AMD EPYC), summing to 90 s.", "r²SCAN+U single point, 59 runs (spin-polarised): from 15 s (20 atoms, 126 k-points, light settings) to 96 s (40 atoms, 80 k-points, light settings) on 16 vCPUs (AMD EPYC), summing to 35 min.", "r²SCAN+U search for the lowest filling of the orbitals, 2 runs (20 atoms, 12 k-points, spin-polarised, light settings): 25 s to 6.5 min each on 4 vCPUs (AMD EPYC).", "r²SCAN+U relaxation, 5 runs (20 atoms, spin-polarised): from 48 s (90 k-points, 6 steps) to 4.7 min (200 k-points, 12 steps) on 16 vCPUs (AMD EPYC), summing to 11 min.", "r²SCAN+U single point (20 atoms, 48 k-points, spin-polarised): 5.8 min on 4 vCPUs (AMD EPYC).", "r²SCAN+U single point with band energies, 4 runs (20 atoms, spin-polarised): from 16 s (60 k-points, bands at 19 k-points) to 63 s (200 k-points, bands at 296 k-points) on 16 vCPUs (AMD EPYC), summing to 2.6 min.", "r²SCAN+U+SOC single point with band energies, 2 runs (20 atoms, 60 k-points): 2.5 min (bands at 19 k-points) and 13 min (with a search for the band edges over many further k-points) on 16 vCPUs (AMD EPYC).", "Together these used 18 vCPU-hours."]}}